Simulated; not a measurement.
{"formula": "Ba2GeTe3", "space_group": "C2/c", "property": "Bader charges", "method": {"name": "r²SCAN+rVV10, with Bader's analysis of the density", "program": "our DFT code", "known_error": "In our tests on over 100 crystals, our DFT code's and VASP's mean charges of an element differed by 0.01 e in the median, and by about 0.3 e at most, in perchlorates, where our DFT code's match a calculation with all the electrons."}, "notes": ["Sites are numbered by element in the order of the structure's list, and are given only where an element's atoms differ by 0.05 e or more.", "A Bader charge is not an oxidation state: in a salt it's usually smaller, and in an alloy it also counts how the atoms share the space.", "Our own script averages the atoms' charges, and gives any maximum of the density on a bond between two like atoms of a non-metal or metalloid to those atoms.", "The values leave out spin–orbit coupling.", "The remaining notes are on the crystal's structure and ground state.", "The gap in r²SCAN+rVV10 is typically 20 to 30% too narrow, by our tests."], "values": {"mean_charges_e": {"Ba": 1.39, "Ge": 0.53, "Te": -1.1}, "charges_of_unlike_sites_e": {"Te1": -1.04, "Te2": -1.13}, "mean_basin_volumes_Å3": {"Ba": 29.4, "Ge": 24.6, "Te": 49.6}}, "structure": {"cell": {"a": 15, "b": 6.908, "c": 9.44, "beta": 108.35}, "sites": [["Ba", "8f", 0.1721, 0.0013, 0.0859], ["Ge", "4e", 0, 0.4563, 0.25], ["Te", "4e", 0, 0.0591, 0.25], ["Te", "8f", 0.1467, 0.4991, 0.5735]], "relaxed_in": "r²SCAN+rVV10", "starting_structure": "a calculated one from the Alexandria database"}, "ground_state": {"method": "r²SCAN+rVV10", "program": "our DFT code", "energy_above_hull_meV_per_atom": 134, "magnetic_order": "none"}, "run_times": {"this_property": ["Our DFT code, r²SCAN+rVV10 single point with Bader charges (12 atoms, 96 k-points): 17 s on 16 vCPUs (AMD EPYC)."]}}